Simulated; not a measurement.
{"material": "amorphous SiO₂/largely crystalline HfO₂ with an oxide layer of 50% Ga and 50% V", "family": "dipole layers between amorphous silica and largely crystalline hafnia", "design": {"dopant": "V", "codopant": "Ga", "share": 50}, "added_cations_1e14_per_cm2": {"Ga": 3.63, "V": 3.63}, "method": "Learned potentials made this structure. NEP89 quenched the two films, and PET-MAD relaxed them, and then, with every mass set to 25 u, melted the middle of the stack at 5000 K, held it at 3200 K for 4.5 ps, cooled it to 1400 K in 9 ps and then to 100 K, and relaxed it. r²SCAN at 500 eV (PAW, Γ point, dipole correction) then relaxed it for up to 12 steps, towards 0.12 eV/Å. Atoms tagged 0 stayed where the potentials put them, and those tagged 2 moved as one body. The undoped stacks' and crystalline oxides' values were calculated beforehand in the DFT code, with the same PAW files. A threshold shift is the vacuum step of a blank, which is the same stack with a layer of HfO₂, less this stack's.", "check_against_measurements": "This method missed its check: for six elements, differences between mean shifts were 0.32 V off, where 0.25 was allowed and predicting no change gives 0.44. That supports a large change's direction, and not its size. The other quantities are unchecked. No measured shift was compared for Ga. No measured shift was compared for V.", "limits": "There is no silicon channel, gate metal or fixed charge, and the layer was put at the interface by hand. The potentials have no explicit long-range electrostatics. PET-MAD's energies favour large dipoles more than r²SCAN's do, so it probably exaggerates differences between layers. The slab's free faces can set its gap. The melt's height is fixed by an assumed volume for each oxide, which the added thickness mostly repeats.", "note": "This is one small glass. Its step scatters from glass to glass by 0.6 to 1.2 V, depending on the layer, so only the mean of many is a prediction. A state's shares are as the DFT code divides it among the atoms, and another division would give other shares.", "zero_of_the_shifts": "The blank only adds HfO₂ to HfO₂, which should shift nothing, yet its vacuum step lies 0.26 ± 0.05 V from that of the stack with no layer, for an unknown cause. So the zero of these shifts is unsure by about that much, and those from the blank were mostly more negative than the measured ones. This layer's mean shift is negative from the blank and positive from the stack with no layer, so the calculation doesn't show which way it moves a threshold.", "threshold_shift_of_all_cells_V": {"mean": -0.063, "standard_error": 0.073, "cells": 124, "mean_from_the_stack_with_no_layer": 0.216}, "r2SCAN": {"vacuum_step_hafnia_less_silica_eV": -1.546, "slab_gap_eV": 1.647, "highest_filled_state_shares": {"O": 0.95, "Si": 0.0, "Hf": 0.05, "V": 0.0, "Ga": 0.0}, "lowest_empty_state_shares": {"O": 0.22, "Si": 0.0, "Hf": 0.03, "V": 0.74, "Ga": 0.0}, "threshold_shift_V": 0.456, "largest_force_left_eV_per_angstrom": 0.081, "dopants": {"Ga": {"effective_coordination_number": 3.87, "oxygen_bond_angstrom": 1.853, "share_of_its_oxygens_on_Si": 0.38, "share_of_its_oxygens_on_Hf": 0.38}, "V": {"effective_coordination_number": 4.11, "oxygen_bond_angstrom": 1.757, "share_of_its_oxygens_on_Si": 0.11, "share_of_its_oxygens_on_Hf": 0.72}}, "Si_O_Si_bridges": 44, "oxygens_on_one_Si": 8, "O_O_bonds": 0}, "structure_from_the_learned_potentials": {"cell_angstrom": [10.5, 10.5, 30.0], "elements": "O O O Si O O Si Si O O O O O O Si O O Si Si O O O Si O O Si Si Si Si O O O Si Si O O O O O O O O O Si O Si O O O O O O Si Si Si O Si O Si O Si O O Si O Si Si O O O O O O O Hf Hf O O O Hf O O O Hf O Hf Hf O O O O Hf O Hf O O Hf O Hf O Hf O O Hf O Hf O O O O O O Hf O O O O Hf Hf Hf O O O O O Hf O Hf O O O Hf Hf Hf O O Hf O Hf O O O O O V O V O O Ga O Ga O O O O O O O Ga V O Ga O O O O V", "tags": "010101000100110001111001111100000010100001110011001100111000000011110011212111122111122221111111211112222122122221112211222111121211211221221121111111111111111111111111", "positions_angstrom": [[1.491, 1.993, 9.109], [2.306, 4.352, 10.416], [9.067, 2.102, 5.603], [5.364, 10.389, 13.467], [9.126, 8.83, 7.76], [2.526, 5.12, 15.017], [10.117, 4.784, 8.484], [3.852, 3.66, 6.772], [1.049, 8.034, 7.827], [4.836, 8.556, 10.515], [8.272, 7.332, 5.76], [5.706, 0.946, 8.33], [7.712, 2.222, 9.958], [0.378, 10.157, 9.068], [5.2, 6.271, 7.386], [8.322, 10.027, 5.565], [3.523, 3.583, 8.332], [0.816, 0.837, 10.022], [2.238, 5.68, 11.328], [0.776, 5.536, 12.092], [7.414, 7.861, 10.873], [2.605, 4.09, 5.86], [10.39, 8.672, 8.763], [1.868, 0.255, 11.106], [8.814, 5.949, 11.4], [9.105, 2.817, 10.61], [6.313, 9.004, 11.004], [9.71, 4.998, 12.329], [1.323, 4.971, 6.234], [8.034, 4.657, 5.957], [4.728, 7.453, 6.38], [4.507, 6.543, 8.834], [7.152, 0.854, 9.081], [3.943, 8.838, 6.676], [2.583, 7.064, 10.438], [4.949, 4.838, 6.682], [9.916, 4.164, 9.965], [9.481, 3.463, 7.78], [6.614, 1.457, 5.884], [8.233, 0.871, 7.862], [0.058, 4.29, 5.494], [6.986, 10.189, 10.131], [2.277, 2.141, 12.882], [3.784, 7.803, 9.53], [1.112, 4.947, 7.862], [1.286, 8.006, 6.215], [10.045, 1.514, 10.73], [3.637, 2.1, 10.614], [4.82, 10.1, 6.25], [6.773, 6.34, 7.648], [9.135, 3.478, 12.126], [9.989, 7.937, 10.135], [9.26, 3.594, 6.163], [5.319, 1.043, 6.74], [2.726, 3.009, 9.6], [4.93, 6.148, 14.711], [2.996, 1.184, 11.821], [9.29, 6.03, 7.845], [9.034, 8.709, 6.136], [0.013, 8.662, 5.486], [8.076, 6.075, 6.764], [2.578, 8.879, 5.826], [1.52, 6.485, 5.737], [8.101, 0.973, 6.239], [6.272, 9.428, 12.557], [3.857, 5.216, 13.988], [8.928, 7.544, 11.319], [3.356, 5.662, 12.525], [3.565, 8.89, 8.255], [4.25, 2.17, 6.344], [4.044, 0.228, 12.587], [7.53, 2.417, 18.578], [6.86, 5.37, 23.807], [2.314, 6.507, 20.764], [4.148, 5.607, 23.907], [6.069, 9.197, 19.022], [9.25, 3.16, 16.636], [7.114, 3.805, 14.549], [10.179, 7.089, 19.996], [4.264, 1.705, 23.946], [8.172, 0.256, 23.949], [1.34, 2.511, 18.024], [4.666, 2.563, 17.984], [10.04, 9.1, 19.412], [1.532, 5.661, 17.84], [6.929, 7.298, 23.121], [1.365, 3.563, 22.338], [5.226, 7.32, 24.34], [10.445, 3.488, 23.926], [6.459, 4.807, 16.883], [6.332, 0.007, 20.357], [4.289, 6.012, 20.145], [9.643, 4.351, 19.569], [3.162, 2.65, 19.22], [8.213, 1.445, 21.621], [4.189, 5.31, 18.256], [9.522, 9.078, 23.742], [4.42, 8.001, 19.693], [8.274, 6.008, 19.956], [7.406, 3.868, 20.639], [8.929, 2.402, 20.074], [7.988, 8.056, 24.514], [8.275, 6.18, 21.976], [9.138, 5.107, 23.501], [5.655, 1.954, 22.514], [8.245, 1.007, 17.291], [2.678, 2.114, 22.865], [4.858, 5.394, 22.092], [7.93, 8.076, 19.302], [2.293, 5.02, 23.344], [2.942, 10.497, 24.106], [8.447, 9.011, 22.032], [6.35, 3.876, 22.359], [0.73, 7.571, 15.392], [3.196, 9.422, 21.772], [4.631, 3.759, 20.258], [10.221, 6.767, 23.987], [4.137, 8.934, 23.576], [4.865, 6.401, 16.684], [5.993, 3.826, 18.691], [4.595, 3.655, 24.421], [5.456, 0.015, 24.067], [7.983, 3.294, 23.405], [9.309, 0.613, 19.083], [8.275, 7.082, 15.558], [0.854, 5.459, 19.662], [1.929, 3.872, 20.385], [9.349, 1.799, 23.283], [9.545, 8.631, 17.393], [0.17, 0.35, 23.894], [0.959, 9.937, 20.525], [8.308, 4.868, 15.868], [6.792, 0.114, 22.441], [2.918, 9.52, 19.697], [0.172, 1.983, 21.642], [2.841, 7.348, 23.802], [1.651, 0.218, 22.373], [4.339, 9.99, 18.056], [1.257, 6.825, 22.595], [5.762, 8.769, 22.173], [6.291, 5.892, 19.675], [0.1, 5.166, 21.909], [0.799, 8.794, 22.71], [3.026, 7.299, 16.512], [0.356, 2.33, 16.635], [5.167, 9.758, 14.921], [1.448, 5.986, 16.12], [4.389, 3.673, 14.052], [7.27, 9.845, 17.459], [2.931, 2.452, 14.504], [9.333, 5.43, 13.881], [1.82, 8.755, 16.542], [10.485, 5.251, 15.97], [4.291, 1.756, 15.497], [6.785, 1.735, 16.033], [6.152, 1.384, 13.511], [3.016, 0.973, 20.127], [10.138, 0.784, 16.47], [6.227, 7.644, 17.305], [9.677, 7.268, 14.296], [5.99, 2.53, 14.782], [9.424, 8.153, 12.749], [4.159, 0.032, 16.267], [2.386, 10.3, 15.908], [1.302, 2.714, 15.326], [1.422, 8.868, 18.372], [8.536, 6.074, 17.791], [8.114, 7.725, 17.272]]}, "structure_after_r2SCAN": {"cell_angstrom": [10.5, 10.5, 30.0], "elements": "O O O Si O O Si Si O O O O O O Si O O Si Si O O O Si O O Si Si Si Si O O O Si Si O O O O O O O O O Si O Si O O O O O O Si Si Si O Si O Si O Si O O Si O Si Si O O O O O O O Hf Hf O O O Hf O O O Hf O Hf Hf O O O O Hf O Hf O O Hf O Hf O Hf O O Hf O Hf O O O O O O Hf O O O O Hf Hf Hf O O O O O Hf O Hf O O O Hf Hf Hf O O Hf O Hf O O O O O V O V O O Ga O Ga O O O O O O O Ga V O Ga O O O O V", "tags": "010101000100110001111001111100000010100001110011001100111000000011110011212111122111122221111111211112222122122221112211222111121211211221221121111111111111111111111111", "positions_angstrom": [[1.491, 1.993, 9.109], [2.291, 4.366, 10.409], [9.067, 2.102, 5.603], [5.412, 10.523, 13.392], [9.126, 8.83, 7.76], [2.582, 5.385, 14.99], [10.117, 4.784, 8.484], [3.852, 3.66, 6.772], [1.049, 8.034, 7.827], [4.798, 8.561, 10.528], [8.272, 7.332, 5.76], [5.706, 0.946, 8.33], [7.726, 2.207, 9.977], [0.328, 10.161, 9.105], [5.2, 6.271, 7.386], [8.322, 10.027, 5.565], [3.523, 3.583, 8.332], [0.811, 0.847, 10.03], [2.185, 5.734, 11.254], [0.729, 5.598, 12.022], [7.346, 7.847, 10.805], [2.605, 4.09, 5.86], [10.39, 8.672, 8.763], [1.89, 0.239, 11.07], [8.74, 5.955, 11.353], [9.109, 2.828, 10.634], [6.282, 9.016, 10.986], [9.676, 5.054, 12.287], [1.323, 4.971, 6.234], [8.034, 4.657, 5.957], [4.728, 7.453, 6.38], [4.507, 6.543, 8.834], [7.152, 0.854, 9.081], [3.943, 8.838, 6.676], [2.514, 7.096, 10.342], [4.949, 4.838, 6.682], [9.91, 4.17, 9.967], [9.481, 3.463, 7.78], [6.614, 1.457, 5.884], [8.233, 0.871, 7.862], [0.058, 4.29, 5.494], [6.979, 10.177, 10.106], [2.259, 2.154, 12.797], [3.771, 7.808, 9.512], [1.112, 4.947, 7.862], [1.286, 8.006, 6.215], [10.072, 1.544, 10.774], [3.65, 2.112, 10.576], [4.82, 10.1, 6.25], [6.773, 6.34, 7.648], [9.129, 3.517, 12.14], [9.966, 7.866, 10.077], [9.26, 3.594, 6.163], [5.319, 1.043, 6.74], [2.716, 3.022, 9.592], [4.946, 6.37, 14.537], [3.006, 1.19, 11.768], [9.29, 6.03, 7.845], [9.034, 8.709, 6.136], [0.013, 8.662, 5.486], [8.076, 6.075, 6.764], [2.578, 8.879, 5.826], [1.52, 6.485, 5.737], [8.101, 0.973, 6.239], [6.298, 9.495, 12.526], [3.849, 5.414, 13.883], [8.865, 7.547, 11.234], [3.296, 5.829, 12.439], [3.565, 8.89, 8.255], [4.25, 2.17, 6.344], [4.068, 0.257, 12.523], [7.491, 2.739, 18.373], [6.787, 5.735, 23.612], [2.235, 6.885, 20.579], [4.075, 5.972, 23.712], [6.009, 9.506, 18.891], [9.2, 3.491, 16.458], [7.043, 4.055, 14.408], [10.116, 7.444, 19.8], [4.191, 2.07, 23.752], [8.099, 0.621, 23.754], [1.29, 2.882, 17.82], [4.608, 2.875, 17.815], [10.0, 9.438, 19.204], [1.554, 6.042, 17.717], [6.856, 7.663, 22.926], [1.293, 3.928, 22.143], [5.153, 7.685, 24.145], [10.373, 3.852, 23.731], [6.405, 5.12, 16.727], [6.263, 0.377, 20.157], [4.214, 6.342, 19.951], [9.583, 4.693, 19.38], [3.097, 3.0, 19.036], [8.134, 1.814, 21.435], [4.142, 5.616, 18.07], [9.449, 9.443, 23.547], [4.352, 8.332, 19.531], [8.199, 6.34, 19.764], [7.34, 4.214, 20.44], [8.863, 2.748, 19.886], [7.915, 8.421, 24.319], [8.202, 6.545, 21.781], [9.065, 5.472, 23.306], [5.582, 2.319, 22.319], [8.223, 1.288, 17.134], [2.605, 2.479, 22.67], [4.785, 5.759, 21.897], [7.87, 8.4, 19.113], [2.221, 5.385, 23.149], [2.87, 10.861, 23.911], [8.374, 9.376, 21.837], [6.277, 4.241, 22.164], [0.707, 7.864, 15.219], [3.12, 9.785, 21.582], [4.575, 4.089, 20.084], [10.148, 7.132, 23.792], [4.064, 9.299, 23.381], [4.818, 6.691, 16.5], [5.932, 4.126, 18.512], [4.522, 4.02, 24.226], [5.383, 0.38, 23.872], [7.91, 3.659, 23.21], [9.263, 0.948, 18.911], [8.22, 7.375, 15.39], [0.773, 5.811, 19.496], [1.888, 4.249, 20.204], [9.276, 2.164, 23.088], [9.468, 8.985, 17.191], [0.097, 0.715, 23.699], [0.893, 10.275, 20.326], [8.242, 5.166, 15.729], [6.719, 0.479, 22.246], [2.847, 9.857, 19.515], [0.101, 2.352, 21.444], [2.768, 7.713, 23.607], [1.578, 0.583, 22.178], [4.281, 10.304, 17.924], [1.185, 7.19, 22.4], [5.69, 9.134, 21.978], [6.213, 6.245, 19.506], [0.026, 5.526, 21.71], [0.727, 9.159, 22.515], [2.99, 7.647, 16.314], [0.311, 2.684, 16.428], [5.214, 9.967, 14.874], [1.459, 6.304, 16.004], [4.342, 3.864, 13.891], [7.221, 10.128, 17.305], [2.909, 2.616, 14.374], [9.301, 5.581, 13.814], [1.768, 9.094, 16.324], [10.482, 5.582, 15.876], [4.306, 2.0, 15.366], [6.776, 1.975, 15.855], [6.142, 1.546, 13.354], [2.928, 1.325, 19.929], [10.116, 1.128, 16.308], [6.155, 7.958, 17.118], [9.668, 7.453, 14.183], [5.965, 2.739, 14.606], [9.367, 8.244, 12.611], [4.158, 0.294, 16.138], [2.388, 10.629, 15.702], [1.272, 3.041, 15.117], [1.36, 9.225, 18.152], [8.453, 6.426, 17.619], [8.023, 8.087, 17.08]]}, "run_times": ["melt and quench of 2 cells with the learned potential PET-MAD, 64 runs (168 atoms): 2,579 to 6,578 s each on 4 vCPUs (AMD EPYC, Intel Xeon).", "r²SCAN relaxation, 128 runs (168 atoms): 126 to 1,663 s each on 16 vCPUs (AMD EPYC, Intel Xeon).", "HSE06 single point, 4 runs (168 atoms): 616 to 1,709 s each on 16 vCPUs (AMD EPYC, Intel Xeon)."]}